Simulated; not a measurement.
{"formula": "In2Se3", "space_group": "I4_1md", "property": "refractive index and optical absorption", "method": {"name": "r²SCAN+rVV10 by independent particles, moved to HSE06's gap, without excitons, local fields, phonons or spin–orbit coupling", "program": "dft", "known_error": "In our tests on 54 crystals with direct gaps over 1.2 eV, it missed the refractive index measured below the gap by 3% on average, while Abbe numbers were about a quarter too high, and absorption near the edge was often only half the measured."}, "notes": ["The onsets share the error of HSE06's gap. In our tests on 150 semiconductors to which it gave 1 to 4 eV, HSE06 missed the measured gap by 0.3 eV on average, and was up to about 1 eV too narrow in ionic ones.", "The remaining notes are on the crystal's structure and ground state.", "The gap in r²SCAN+rVV10 is typically 20 to 30% too narrow, by our tests."], "caution": "Some of these results are doubtful; see the notes after them.", "structure": {"cell": {"a": 7.512, "c": 11.767}, "sites": [["In", "8b", 0, 0.2358, 0], ["Se", "4a", 0, 0, 0.616], ["Se", "8b", 0, 0.2417, 0.2204]], "relaxed_in": "r²SCAN+rVV10", "starting_structure": "a calculated one from the Alexandria database"}, "values": {"refractive_index_at_long_wavelengths": 2.36, "electronic_permittivity": 5.57, "refractive_index_at_589_nm": 2.56, "refractive_index_at_589_nm_by_polarisation": {"across c": 2.57, "along c": 2.54}, "birefringence_at_long_wavelengths": 0.023, "birefringence_at_589_nm": 0.027, "abbe_number": null, "onset_of_direct_absorption_at_1_per_μm_eV": 2.31, "onset_above_band_gap_eV": 0.04, "onset_of_direct_absorption_at_10_per_μm_eV": 3.42, "direct_absorption_at_589_nm_per_μm": 0, "efficiency_of_an_ideal_solar_cell_0.5_μm_thick_by_direct_absorption_percent": 15.5}, "measured": ["Measured on In2Se3 (phase not stated): electronic permittivity 9.53."], "ground_state": {"method": "r²SCAN+rVV10", "program": "dft", "energy_above_hull_meV_per_atom": 46, "magnetic_order": "none"}, "notes_on_the_results": {"notes": ["Every transition is moved up by 0.51 eV, which makes the least direct gap 2.27 eV, as in HSE06. That is also its band gap.", "The transition across r²SCAN+rVV10's least direct gap, at Γ, is allowed: its Kane energy 2|p|²/m is 4.21 eV, as a mean over polarisations (6.3 across c and 0.00 along c). That is summed over the 2 transitions within about 0.03 eV of the lowest.", "Some polarisation reaches 1 per μm at 2.29 eV, and at 2.85 eV all of them do, a spread of 0.56 eV. By axis, it is first reached at 2.29 eV across c and 2.85 eV along c.", "Up to 9 eV, the mean ε₂, smoothed, has peaks of 9.8 at 4.9 eV and 9.0 at 5.9 eV.", "The mean index rises by 0.1677 from 656 to 486 nm, for an Abbe number of 9.3, which doesn't count, since the crystal absorbs at or near those wavelengths.", "Sunlight (AM1.5G) offers 9.4 mA/cm² above the band gap of 2.27 eV, of which a film 500 nm thick on a mirror, with no reflection at its front, absorbs 8.6. With only the radiative loss of a perfect absorber with that gap, a film's efficiency would be 15.5%.", "Spin–orbit coupling, which is left out, narrows the band gap by 0.09 eV, and may move the onsets by as much.", "The remaining notes are on the crystal's structure and ground state.", "The crystal lies 46 meV per atom above another structure of this formula, one built by analogy with a form of In₂S₃, in space group I4_1/amd.", "Another structure of this formula, a measured one (COD 2106380) in space group P6_1, lies 42 meV per atom below the crystal."]}, "run_times": {"this_property": ["HSE06 single point with band energies (10 atoms, 3×3×3 k-mesh, bands at 4 k-points): 30 s on 16 vCPUs (AMD EPYC).", "r²SCAN+rVV10 single point with independent-particle optics, 2 runs (10 atoms, 75 k-points): 42 s (1 k-point for the optics, 21 empty bands) and 5.1 min (58 empty bands) on 4 vCPUs (AMD EPYC).", "Together these used 31 vCPU-minutes."]}}